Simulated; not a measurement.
{"formula": "C2H8NBr", "space_group": "P2_1/m", "property": "band gap", "method": {"name": "HSE06, without phonons or spin–orbit coupling, but for the values that name the coupling", "program": "dft", "known_error": "In our tests on crystals of molecules or rare-gas atoms, HSE06's gap was 2 to 4.6 eV narrower than our G₀W₀'s and 3.8 narrower than one measured band gap, though 0.3 above one edge of absorption."}, "notes": ["Coordinates of k are in the reciprocal axes of the conventional cell."], "caution": "The crystal's structure or ground state is in some doubt; see the notes after the results.", "values": {"band_gap_eV": 6.27, "gap_type": "direct", "valence_top_at": "Γ", "conduction_bottom_at": "Γ", "least_direct_gap_eV": 6.27, "band_gap_with_spin_orbit_eV": 6.19}, "structure": {"cell": {"a": 4.459, "b": 6.12, "c": 8.189, "beta": 91.77}, "sites": [["C", "2e", 0.0667, 0.25, 0.2064], ["C", "2e", 0.855, 0.25, 0.0586], ["H", "2e", 0.0369, 0.25, 0.462], ["H", "2e", 0.9814, 0.25, 0.9466], ["H", "4f", 0.2086, 0.1046, 0.2109], ["H", "4f", 0.2394, 0.6121, 0.6347], ["H", "4f", 0.288, 0.6051, 0.9423], ["N", "2e", 0.894, 0.25, 0.3594], ["Br", "2e", 0.4077, 0.25, 0.6656]], "relaxed_in": "r²SCAN+rVV10", "starting_structure": "a calculated one from the Materials Project"}, "ground_state": {"method": "r²SCAN+rVV10", "program": "dft", "energy_above_hull_meV_per_atom": 47, "band_gap_eV": 5.48, "magnetic_order": "none"}, "notes_on_the_results": {"notes": ["The valence bands are as high at a point near k = (0, 0.2, 0), to within 0.01 eV.", "The gap with spin–orbit coupling is HSE06's, less the 0.08 eV that the coupling takes from the gap in r²SCAN on this structure.", "The remaining notes are on the crystal's structure and ground state.", "Learned potentials relaxed some other structures of this formula and put them higher, and DFT didn't calculate them, so one may still be lower."]}, "run_times": {"this_property": ["HSE06 single point with band energies (24 atoms, 30 k-points, bands at 7 k-points): 10 s on 16 vCPUs (AMD EPYC).", "r²SCAN single point (24 atoms, 40 k-points): 7 s on 4 vCPUs (AMD EPYC).", "r²SCAN single point (24 atoms, 168 k-points): 6 s on 16 vCPUs (AMD EPYC).", "r²SCAN single point with band energies (24 atoms, 40 k-points, bands at 100 k-points): 5 s on 16 vCPUs (AMD EPYC).", "r²SCAN single point with band energies (24 atoms, 40 k-points, bands at 14 k-points): 9 s on 4 vCPUs (AMD EPYC).", "r²SCAN+SOC single point with band energies (24 atoms, 40 k-points, with a search for the band edges over many further k-points): 10 s on 16 vCPUs (AMD EPYC).", "Together these used 9.3 vCPU-minutes.", "Of these, the runs added for a study of the band edges with spin–orbit coupling (methods run: r²SCAN, r²SCAN+SOC) used 6.7 vCPU-minutes.", "A calculation may also rest on runs that weren't added for it."]}}